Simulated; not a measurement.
{"material": "amorphous Al₀.₉Mg₀.₁O₁.₄₅ on SiGe", "family": "amorphous insulators on silicon, germanium and other cubic channels", "design": {"channel": "SiGe", "host": "Al", "guest": "Mg", "share": 0.1, "nitrogen": 0}, "what": "one cell of amorphous Al₀.₉Mg₀.₁O₁.₄₅", "formula": "Al46Mg5O74", "method": "Quenched from the melt with the learned potential PET-MAD, which also gave the vibrations, and relaxed with its cell in r²SCAN (our DFT code). The gap with vibrations is from one snapshot, so its difference from the gap at rest is noisy. A gap is at Γ. It passes over one filled level for every 20 anions, and up to as many empty ones that are spread over fewer than ten atoms. Our DFT code is version 0.2.0, and VASP is version 6.6.1, in our patched build r10. PET-MAD gives forces in two ways, as the gradient of its energy and by a quicker direct prediction, which needn't agree with it. This cell was quenched with the gradient, and the glasses in the method's own check against measurements with the direct forces. The optical permittivity is from r²SCAN in VASP.", "check_against_measurements": {"summary": "This method failed its check, against internal photoemission from one group on 12 channels and photoemission from seven groups on silicon. Between channels, a change in the insulator's conduction edge over the channel's valence edge was 0.68 eV off (root mean square), where 0.5 was allowed and predicting no change gives 0.70. A change of insulator was 0.69 eV off for electrons, against 0.64, and 0.87 for holes, against 0.92. Without silica, both were about twice as far off as predicting no change. Against internal photoemission, the conduction edges of insulators other than silica lay 0.5 eV too low on silicon, on average, and 0.5 eV too high on germanium. Barriers for holes were 0.7 eV too high on average, and Al₂O₃'s and HfO₂'s on silicon 0.9 to 2.3 eV too high. Nine of the alloy channels weren't compared, SiGe among them. The channel's gap, which the barrier for electrons subtracts, is unchecked, as are the density, the permittivity and the bonds.", "properties": {}}, "caveats": ["By our own rule, a cell is partly crystallised if its cations' strongest Bragg peak is over half a perfect crystal's. Glassy ones have 0.15 to 0.4 of it, and some lie between.", "The hybrid's gaps of these glasses can miss those of real films by about 2 eV either way. Silica's is 9.9 eV against a measured 8.9 (Afanas'ev and Stesmans, 2000)."], "quench_ps": 13.8, "partly_crystallised": false, "density_g_cm3": 2.977, "optical_permittivity_zz": 2.71, "gap_ev": {"r2scan": 4.271, "hse06": 5.355, "dielectric_dependent_pbe0": 7.286, "dielectric_dependent_pbe0_with_vibrations": 6.952}, "cations": {"Al": {"anions_around": 4.37, "median_bond_angstrom": 1.801}, "Mg": {"anions_around": 5.0, "median_bond_angstrom": 2.043}}, "largest_force_left_ev_angstrom": 0.039, "structure_from_learned_potential": {"lattice_angstrom": [[11.259, 0.0, 0.0], [0.0, 11.259, 0.0], [0.0, 0.0, 11.259]], "sites_fractional": [["Al", 0.5252, 0.7785, 0.1592], ["O", 0.3423, 0.4614, 0.733], ["O", 0.1706, 0.2784, 0.7174], ["O", 0.4324, 0.8404, 0.5825], ["Al", 0.4101, 0.6867, 0.9722], ["O", 0.0261, 0.8056, 0.4811], ["O", 0.8195, 0.5733, 0.6311], ["Al", 0.4362, 0.5908, 0.7442], ["Mg", 0.967, 0.5533, 0.7288], ["Mg", 0.7842, 0.5278, 0.2476], ["Al", 0.835, 0.7961, 0.8532], ["O", 0.947, 0.7381, 0.7606], ["O", 0.8338, 0.348, 0.9993], ["Al", 0.1373, 0.269, 0.5384], ["O", 0.5559, 0.7414, 0.0113], ["Al", 0.488, 0.0124, 0.3392], ["O", 0.4107, 0.7395, 0.8193], ["O", 0.5933, 0.1181, 0.2841], ["O", 0.8789, 0.6638, 0.2024], ["O", 0.0449, 0.8168, 0.0912], ["O", 0.9402, 0.5224, 0.3995], ["Al", 0.257, 0.9233, 0.2613], ["O", 0.3364, 0.0605, 0.278], ["Al", 0.7954, 0.0366, 0.9909], ["O", 0.7196, 0.9311, 0.0842], ["Al", 0.7905, 0.7936, 0.1511], ["O", 0.5211, 0.6817, 0.4345], ["O", 0.0352, 0.9596, 0.6642], ["Al", 0.1745, 0.5528, 0.9429], ["O", 0.3908, 0.2314, 0.6319], ["Al", 0.705, 0.6072, 0.7272], ["Al", 0.8748, 0.1533, 0.5108], ["O", 0.6592, 0.7499, 0.2377], ["Al", 0.8088, 0.2769, 0.1385], ["Al", 0.3329, 0.0897, 0.5941], ["O", 0.4489, 0.4501, 0.4885], ["Al", 0.3233, 0.3075, 0.7506], ["Al", 0.3023, 0.3832, 0.1396], ["O", 0.6789, 0.2899, 0.7604], ["O", 0.3945, 0.6859, 0.1526], ["Al", 0.6846, 0.1388, 0.7319], ["Al", 0.8277, 0.5905, 0.4801], ["Al", 0.0197, 0.6668, 0.1438], ["O", 0.3322, 0.6531, 0.6278], ["O", 0.1246, 0.2686, 0.3701], ["Al", 0.0474, 0.7705, 0.6418], ["O", 0.2366, 0.1216, 0.9707], ["Al", 0.6446, 0.7696, 0.3911], ["O", 0.609, 0.2662, 0.4824], ["Al", 0.6059, 0.4154, 0.1128], ["O", 0.2731, 0.2345, 0.1657], ["O", 0.6789, 0.1046, 0.8913], ["O", 0.9835, 0.2566, 0.5512], ["O", 0.9113, 0.0108, 0.4593], ["Mg", 0.9666, 0.3432, 0.3683], ["O", 0.7253, 0.5272, 0.8601], ["Al", 0.0397, 0.2938, 0.807], ["O", 0.1995, 0.1156, 0.5191], ["Al", 0.3748, 0.728, 0.4791], ["O", 0.6907, 0.3457, 0.2259], ["O", 0.2836, 0.6116, 0.416], ["O", 0.2729, 0.9251, 0.1039], ["Al", 0.8943, 0.8647, 0.4112], ["O", 0.1313, 0.6698, 0.2501], ["Al", 0.9237, 0.0342, 0.745], ["O", 0.3052, 0.9901, 0.7119], ["Al", 0.1612, 0.9534, 0.7593], ["Al", 0.6136, 0.0432, 0.142], ["O", 0.7903, 0.751, 0.4516], ["O", 0.4538, 0.4062, 0.1172], ["O", 0.2394, 0.6981, 0.9754], ["O", 0.602, 0.915, 0.4269], ["O", 0.7439, 0.1429, 0.105], ["O", 0.698, 0.5344, 0.4128], ["O", 0.4199, 0.2739, 0.8717], ["O", 0.1188, 0.9433, 0.9047], ["O", 0.0684, 0.2926, 0.9668], ["O", 0.5702, 0.5753, 0.6554], ["O", 0.277, 0.4453, 0.9953], ["O", 0.0821, 0.6182, 0.5984], ["O", 0.0457, 0.5422, 0.04], ["Mg", 0.0842, 0.6319, 0.4205], ["Al", 0.7698, 0.3754, 0.8538], ["O", 0.9336, 0.3594, 0.1922], ["Al", 0.1763, 0.8434, 0.0081], ["Al", 0.6731, 0.2373, 0.3492], ["Al", 0.4382, 0.4093, 0.9538], ["O", 0.8243, 0.2253, 0.38], ["O", 0.3553, 0.2869, 0.3921], ["O", 0.1315, 0.5292, 0.798], ["Al", 0.3395, 0.8116, 0.7037], ["Al", 0.305, 0.4457, 0.4139], ["O", 0.6783, 0.5487, 0.1002], ["O", 0.005, 0.1386, 0.8251], ["O", 0.2026, 0.4209, 0.5355], ["O", 0.3226, 0.8192, 0.3543], ["O", 0.2719, 0.4755, 0.2572], ["O", 0.1104, 0.9717, 0.2904], ["O", 0.5093, 0.9276, 0.2028], ["O", 0.4724, 0.5523, 0.9032], ["O", 0.9673, 0.0562, 0.0647], ["Al", 0.6808, 0.6439, 0.9672], ["Al", 0.5553, 0.1991, 0.9321], ["O", 0.6981, 0.7399, 0.804], ["O", 0.8529, 0.9531, 0.8605], ["Al", 0.2833, 0.6397, 0.2582], ["O", 0.6026, 0.3427, 0.9754], ["Al", 0.5367, 0.9557, 0.5634], ["O", 0.9203, 0.3916, 0.7894], ["Al", 0.3309, 0.0971, 0.0879], ["Al", 0.5676, 0.5446, 0.4979], ["Al", 0.2117, 0.5363, 0.6546], ["Al", 0.0839, 0.1155, 0.9649], ["O", 0.1843, 0.8046, 0.713], ["O", 0.4381, 0.0539, 0.4854], ["O", 0.8108, 0.7367, 0.9989], ["O", 0.585, 0.0373, 0.6778], ["O", 0.4909, 0.1109, 0.051], ["Al", 0.9808, 0.3944, 0.0445], ["O", 0.8795, 0.8871, 0.2542], ["Al", 0.002, 0.9482, 0.1775], ["O", 0.8194, 0.1074, 0.6553], ["Al", 0.2525, 0.197, 0.3187], ["Al", 0.4635, 0.2919, 0.5051], ["Mg", 0.0834, 0.9891, 0.4762]]}, "structure_after_r2scan": {"lattice_angstrom": [[11.357, -0.102, 0.12], [-0.102, 11.059, 0.084], [0.12, 0.084, 11.314]], "sites_fractional": [["Al", 0.5262, 0.7825, 0.1558], ["O", 0.3369, 0.4624, 0.7472], ["O", 0.168, 0.2779, 0.7189], ["O", 0.4184, 0.8486, 0.5699], ["Al", 0.411, 0.6964, 0.9691], ["O", 0.0239, 0.8028, 0.4833], ["O", 0.816, 0.5723, 0.6277], ["Al", 0.4345, 0.5947, 0.744], ["Mg", 0.959, 0.547, 0.7283], ["Mg", 0.7427, 0.5512, 0.2414], ["Al", 0.8351, 0.7935, 0.8541], ["O", 0.9437, 0.733, 0.7609], ["O", 0.8425, 0.3653, 0.0064], ["Al", 0.138, 0.2665, 0.5399], ["O", 0.5538, 0.7553, 0.0058], ["Al", 0.4906, 0.0201, 0.3401], ["O", 0.4106, 0.7457, 0.8135], ["O", 0.5932, 0.1288, 0.2794], ["O", 0.8733, 0.6587, 0.2011], ["O", 0.0517, 0.8152, 0.0972], ["O", 0.9455, 0.5189, 0.4082], ["Al", 0.2602, 0.9253, 0.2593], ["O", 0.3382, 0.0538, 0.3028], ["Al", 0.8016, 0.0357, 0.9939], ["O", 0.722, 0.9314, 0.0907], ["Al", 0.7915, 0.794, 0.1497], ["O", 0.5197, 0.6819, 0.4375], ["O", 0.0356, 0.9599, 0.6646], ["Al", 0.1715, 0.5567, 0.9441], ["O", 0.3876, 0.2327, 0.6353], ["Al", 0.7039, 0.6066, 0.7256], ["Al", 0.873, 0.1515, 0.5109], ["O", 0.6567, 0.7442, 0.2375], ["Al", 0.8133, 0.283, 0.14], ["Al", 0.3336, 0.0893, 0.5942], ["O", 0.4455, 0.4485, 0.4943], ["Al", 0.3196, 0.3023, 0.7558], ["Al", 0.3048, 0.379, 0.1422], ["O", 0.6643, 0.2735, 0.7738], ["O", 0.393, 0.6902, 0.1468], ["Al", 0.6879, 0.1221, 0.7377], ["Al", 0.8268, 0.5856, 0.4764], ["Al", 0.0187, 0.6628, 0.1529], ["O", 0.3314, 0.6514, 0.629], ["O", 0.1318, 0.2687, 0.3716], ["Al", 0.0452, 0.7668, 0.6426], ["O", 0.2403, 0.1361, 0.9511], ["Al", 0.6431, 0.7718, 0.3903], ["O", 0.6104, 0.2776, 0.4817], ["Al", 0.6036, 0.4089, 0.1045], ["O", 0.277, 0.2235, 0.1649], ["O", 0.686, 0.0919, 0.8956], ["O", 0.9857, 0.2504, 0.5493], ["O", 0.9113, 0.0091, 0.4587], ["Mg", 0.9712, 0.3419, 0.3672], ["O", 0.7213, 0.5261, 0.8581], ["Al", 0.0364, 0.2993, 0.8074], ["O", 0.2017, 0.1125, 0.5223], ["Al", 0.3718, 0.7245, 0.4765], ["O", 0.6938, 0.3556, 0.2238], ["O", 0.28, 0.6068, 0.4196], ["O", 0.274, 0.9407, 0.1002], ["Al", 0.896, 0.8618, 0.4102], ["O", 0.1299, 0.6597, 0.2548], ["Al", 0.9262, 0.0348, 0.746], ["O", 0.3059, 0.989, 0.7137], ["Al", 0.1596, 0.9528, 0.7576], ["Al", 0.6147, 0.0504, 0.1375], ["O", 0.7865, 0.7502, 0.4483], ["O", 0.4533, 0.39, 0.0997], ["O", 0.2417, 0.7036, 0.9716], ["O", 0.6002, 0.9188, 0.4246], ["O", 0.7514, 0.1461, 0.1041], ["O", 0.6943, 0.5347, 0.4133], ["O", 0.4268, 0.281, 0.8696], ["O", 0.1235, 0.9462, 0.9049], ["O", 0.0695, 0.2952, 0.9635], ["O", 0.5686, 0.5769, 0.6568], ["O", 0.2713, 0.4493, 0.0018], ["O", 0.0828, 0.6133, 0.6037], ["O", 0.048, 0.5454, 0.0454], ["Mg", 0.0873, 0.6243, 0.4271], ["Al", 0.761, 0.3708, 0.8669], ["O", 0.9484, 0.3398, 0.1931], ["Al", 0.1794, 0.8478, 0.0093], ["Al", 0.6751, 0.2456, 0.3497], ["Al", 0.4192, 0.4177, 0.9461], ["O", 0.8221, 0.2269, 0.3838], ["O", 0.3591, 0.2846, 0.3909], ["O", 0.1235, 0.5215, 0.8036], ["Al", 0.3352, 0.8135, 0.6994], ["Al", 0.3071, 0.4425, 0.416], ["O", 0.6548, 0.5551, 0.0936], ["O", 0.0037, 0.1401, 0.826], ["O", 0.205, 0.418, 0.5397], ["O", 0.3185, 0.8057, 0.341], ["O", 0.2872, 0.4757, 0.2579], ["O", 0.1137, 0.9719, 0.2899], ["O", 0.5113, 0.932, 0.2046], ["O", 0.4738, 0.5593, 0.9026], ["O", 0.9743, 0.0554, 0.0642], ["Al", 0.6714, 0.649, 0.9601], ["Al", 0.5675, 0.2054, 0.9156], ["O", 0.6977, 0.7405, 0.8038], ["O", 0.8597, 0.9505, 0.8643], ["Al", 0.2841, 0.6457, 0.2618], ["O", 0.6308, 0.3339, 0.9767], ["Al", 0.5359, 0.9571, 0.5616], ["O", 0.9084, 0.3819, 0.7861], ["Al", 0.3343, 0.1043, 0.0633], ["Al", 0.5656, 0.5424, 0.5015], ["Al", 0.2091, 0.5319, 0.6601], ["Al", 0.0869, 0.1193, 0.9601], ["O", 0.1812, 0.803, 0.7103], ["O", 0.4514, 0.071, 0.4913], ["O", 0.8052, 0.7355, 0.9989], ["O", 0.5895, 0.0204, 0.6825], ["O", 0.4945, 0.1142, 0.0402], ["Al", 0.9886, 0.3936, 0.0503], ["O", 0.8833, 0.8842, 0.2539], ["Al", 0.0067, 0.9496, 0.1788], ["O", 0.8206, 0.1029, 0.6573], ["Al", 0.2562, 0.1911, 0.3219], ["Al", 0.4637, 0.2862, 0.5045], ["Mg", 0.0814, 0.9904, 0.4765]]}, "run_times": ["r²SCAN and HSE06 on the channel's crystal in our DFT code (8 atoms): 40 s on 16 vCPUs (AMD EPYC).", "melt and quench of the insulator on the channel with PET-MAD, 10 runs (251 atoms): 583 to 1,662 s each on 16 vCPUs (AMD EPYC, Intel Xeon).", "r²SCAN relaxation of the stack in our DFT code, 10 runs (251 atoms): 136 to 243 s each on 16 vCPUs (AMD EPYC, Intel Xeon).", "melt, quench and vibrations of the glass with PET-MAD, on its energy's gradient, 6 runs (125 atoms): 2,507 to 2,859 s each on 4 vCPUs (Intel Xeon).", "r²SCAN relaxation of the glass in our DFT code, 6 runs (125 atoms): 58 to 301 s each on 16 vCPUs (AMD EPYC, Intel Xeon).", "levels of the glass in our DFT code, once with HSE06 and twice with dielectric-dependent PBE0, 6 runs (125 atoms): 125 to 426 s each on 16 vCPUs (AMD EPYC, Intel Xeon)."]}